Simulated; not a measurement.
{"formula": "Na4H3Cl", "space_group": "R-3m", "property": "orbital make-up of the electronic states", "method": {"name": "r²SCAN, with Löwdin's projections of the states", "program": "our DFT code", "known_error": "In our tests on 61 crystals, our DFT code and VASP agreed within 0.05 eV on a centre and 1 point on a share nine times in ten, but another choice of orbitals often changes a share by 10 to 60% of itself, and typically moves a centre by 0.1 eV, or by 0.3 for an early metal's d and 0.7 for a metal's p."}, "notes": ["Our DFT code projects the states on free atoms' orbitals, made orthogonal by Löwdin's method, and our own script averages over energy, so counts and shares are approximate.", "A shell's centre is the mean energy of the middle 80% of its filled states, over all its element's atoms, and its marks are the means around their 10% and 90% points. Its count includes its share of the bonds, so a formally empty shell has one too.", "Energies are from the valence-band top, and states are counted down to −12 eV, or −17 for Cl 3p. A shell may have gaps between its marks, so its centre is a mean and needn't be a level. Weight in a distant band can pull a mark far out, and the centre too.", "The shares of the highest filled and the lowest empty state are means over any states that are degenerate with them. Those within 0.3 eV can differ, since a flatter band nearby can outweigh that state.", "The remaining notes are on the crystal's structure and ground state.", "The gap in r²SCAN is typically 20 to 30% too narrow, by our tests."], "caution": "Some of these results are doubtful; see the notes after them.", "values": {"filled_shells": {"H 1s": {"electrons_per_atom": 1.6, "centre_eV": -0.6, "lower_mark_eV": -1.8, "upper_mark_eV": -0.1}, "Cl 3p": {"electrons_per_atom": 5.8, "centre_eV": -2.21, "lower_mark_eV": -3.1, "upper_mark_eV": -1.2}}, "shares_within_0.3_eV_of_the_valence_band_top_percent": {"H 1s": 92, "Cl 3p": 2, "the rest": 6}, "shares_within_0.3_eV_of_the_conduction_band_bottom_percent": {"H 1s": 2, "the rest": 97}, "shares_of_the_highest_filled_state_percent": {"H 1s": 96, "Cl 3p": 1, "the rest": 3}, "shares_of_the_lowest_empty_state_percent": {"H 1s": 1, "the rest": 99}}, "structure": {"cell": {"a": 3.584, "c": 35.021}, "sites": [["Na", "6c", 0, 0, 0.1168], ["Na", "6c", 0, 0, 0.3721], ["H", "3a", 0, 0, 0], ["H", "6c", 0, 0, 0.2557], ["Cl", "3b", 0, 0, 0.5]], "relaxed_in": "r²SCAN", "starting_structure": "a calculated one from the Alexandria database"}, "ground_state": {"method": "r²SCAN", "program": "our DFT code", "energy_above_hull_meV_per_atom": 33, "magnetic_order": "none"}, "notes_on_the_results": {"notes": ["The rest of the states lies in shells that aren't named, such as most elements' outer s, or in no orbital, as between the atoms. At the conduction-band bottom it is so large that the named shells are a poor description. Most metals' empty p shells aren't projected on, so their neighbours' counts and shares take in part of that weight."]}, "run_times": {"this_property": ["Our DFT code, r²SCAN single point with density of states (8 atoms, 8×8×8 k-mesh, 18×18×18 k-mesh for the density of states): 16 s on 16 vCPUs (Intel Xeon)."]}}